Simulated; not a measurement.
{"material": "amorphous MgO on InAlAs₂", "family": "amorphous insulators on silicon, germanium and other cubic channels", "design": {"channel": "InAlAs2", "host": "Mg", "guest": null, "share": 0.4, "nitrogen": 0}, "what": "one periodic stack of amorphous MgO and InAlAs₂(001), with two interfaces", "formula": "Al24In24Mg91As40O103", "method": "A stack is periodic, with two abrupt interfaces on InAlAs₂(001), and has no native oxide, interlayer, hydrogen or fixed charge. Both of the channel's faces end in Al and In. The insulator has just enough extra anions to take the electrons of the faces' cut bonds. The channel is an unstrained, ordered cell of eight atoms, and not a random alloy. The insulator was melted and quenched between the faces by the learned potential PET-MAD, with every mass set to 25 u, under restraints that keep the channel whole, its back bonds free of anions, the anions apart and the film unpolarised. Then r²SCAN relaxed it for up to about eight steps at one k-point, with the channel's inner planes held, and lined up the two sides by the potentials at their atoms. The insulator's edges are medians over 6 cells of the glass alone, which PET-MAD quenched and r²SCAN relaxed. They are from PBE0 with 1/ε∞ of exact exchange, in one snapshot of PET-MAD's zero-point and 300 K vibrations. The channel's edges are HSE06's at r²SCAN's lattice, with the valence edge raised as spin–orbit coupling raises r²SCAN's. The code is our DFT code, but for the channel's lattice and spin–orbit shift and the glass's ε∞, which are VASP's.", "check_against_measurements": {"summary": "This method failed its check, against internal photoemission from one group on 12 channels and photoemission from seven groups on silicon. Between channels, a change in the insulator's conduction edge over the channel's valence edge was 0.68 eV off (root mean square), where 0.5 was allowed and predicting no change gives 0.70. A change of insulator was 0.69 eV off for electrons, against 0.64, and 0.87 for holes, against 0.92. Without silica, both were about twice as far off as predicting no change. Against internal photoemission, the conduction edges of insulators other than silica lay 0.5 eV too low on silicon, on average, and 0.5 eV too high on germanium. Barriers for holes were 0.7 eV too high on average, and Al₂O₃'s and HfO₂'s on silicon 0.9 to 2.3 eV too high. Nine of the alloy channels weren't compared, SiGe among them. The channel's gap, which the barrier for electrons subtracts, is unchecked, as are the density, the permittivity and the bonds.", "properties": {}}, "caveats": ["The potential feels no long-range field, and it sets where the ions near the interface end up, and so the interface's dipole. Melting eight pairs again in r²SCAN moved their mean barriers by up to 0.7 eV, and the standard errors leave that out.", "A stack has a gap if r²SCAN gives it over 0.3 eV at its one k-point. The others are averaged in, and the mean is unsound if they are the majority.", "By our own rule, a cell is partly crystallised if its cations' strongest Bragg peak is over half a perfect crystal's. Glassy ones have 0.15 to 0.4 of it, and some lie between.", "The hybrid's gaps of these glasses can miss those of real films by about 2 eV either way. Silica's is 9.9 eV against a measured 8.9 (Afanas'ev and Stesmans, 2000)."], "this_stack": {"electron_barrier_ev": 1.561, "hole_barrier_ev": 2.738, "r2scan_gap_at_one_k_point_ev": 1.868}, "mean_of_all_stacks": {"electron_barrier_ev": 1.332, "hole_barrier_ev": 2.968, "percent_with_a_gap": 100.0}, "partly_crystallised": false, "strongest_bragg_peak_of_the_cations": 0.146, "mean_atom_of_the_channel_faces": {"bonds_to_insulator_anions": 2.062, "bonds_to_insulator_cations": 0.562, "bonds_along_the_face": 0.0, "share_with_under_four_bonds": 0.0}, "largest_force_left_ev_angstrom": 0.198, "quench_ps": 13.8, "structure_from_learned_potential": {"lattice_angstrom": [[11.771, 0.0, 0.0], [0.0, 11.771, 0.0], [0.0, 0.0, 34.45]], "sites_fractional": [["Al", 0.0242, 0.005, 0.4356], ["In", 0.2147, 0.244, 0.4254], ["Al", 0.999, 0.5297, 0.4147], ["In", 0.2335, 0.7172, 0.4354], ["Al", 0.4581, 0.9995, 0.4312], ["In", 0.826, 0.3041, 0.4287], ["Al", 0.5188, 0.5007, 0.4275], ["In", 0.6923, 0.7514, 0.42], ["As", 0.1072, 0.3828, 0.379], ["As", 0.3725, 0.1376, 0.3855], ["As", 0.1203, 0.8679, 0.3894], ["As", 0.385, 0.6198, 0.3871], ["As", 0.6305, 0.3646, 0.3894], ["As", 0.9006, 0.1257, 0.3892], ["As", 0.5828, 0.8946, 0.3816], ["As", 0.866, 0.6535, 0.3814], ["Al", 0.9994, 0.2477, 0.3403], ["In", 0.2483, 0.9981, 0.3433], ["Al", 0.0031, 0.7576, 0.3418], ["In", 0.254, 0.5019, 0.3406], ["Al", 0.5024, 0.2507, 0.3435], ["In", 0.7522, 0.0059, 0.3442], ["Al", 0.4917, 0.7475, 0.3412], ["In", 0.7477, 0.5002, 0.342], ["As", 0.1142, 0.125, 0.299], ["As", 0.3858, 0.375, 0.299], ["As", 0.1142, 0.625, 0.299], ["As", 0.3858, 0.875, 0.299], ["As", 0.6142, 0.125, 0.299], ["As", 0.8858, 0.375, 0.299], ["As", 0.6142, 0.625, 0.299], ["As", 0.8858, 0.875, 0.299], ["Al", 0.0, 0.0, 0.2563], ["In", 0.25, 0.25, 0.2563], ["Al", 0.0, 0.5, 0.2563], ["In", 0.25, 0.75, 0.2563], ["Al", 0.5, 0.0, 0.2563], ["In", 0.75, 0.25, 0.2563], ["Al", 0.5, 0.5, 0.2563], ["In", 0.75, 0.75, 0.2563], ["As", 0.1142, 0.375, 0.2136], ["As", 0.3858, 0.125, 0.2136], ["As", 0.1142, 0.875, 0.2136], ["As", 0.3858, 0.625, 0.2136], ["As", 0.6142, 0.375, 0.2136], ["As", 0.8858, 0.125, 0.2136], ["As", 0.6142, 0.875, 0.2136], ["As", 0.8858, 0.625, 0.2136], ["Al", 0.0, 0.25, 0.1708], ["In", 0.25, 0.0, 0.1708], ["Al", 0.0, 0.75, 0.1708], ["In", 0.25, 0.5, 0.1708], ["Al", 0.5, 0.25, 0.1708], ["In", 0.75, 0.0, 0.1708], ["Al", 0.5, 0.75, 0.1708], ["In", 0.75, 0.5, 0.1708], ["As", 0.1142, 0.125, 0.1281], ["As", 0.3858, 0.375, 0.1281], ["As", 0.1142, 0.625, 0.1281], ["As", 0.3858, 0.875, 0.1281], ["As", 0.6142, 0.125, 0.1281], ["As", 0.8858, 0.375, 0.1281], ["As", 0.6142, 0.625, 0.1281], ["As", 0.8858, 0.875, 0.1281], ["Al", 0.9965, 0.0007, 0.0867], ["In", 0.2544, 0.2506, 0.0849], ["Al", 0.9976, 0.5054, 0.0884], ["In", 0.2557, 0.745, 0.0855], ["Al", 0.4975, 0.0072, 0.0848], ["In", 0.7545, 0.2446, 0.0848], ["Al", 0.5025, 0.5013, 0.0841], ["In", 0.7464, 0.754, 0.0826], ["As", 0.1224, 0.3939, 0.0483], ["As", 0.3926, 0.1368, 0.0367], ["As", 0.1105, 0.8724, 0.0471], ["As", 0.3953, 0.6312, 0.0382], ["As", 0.6236, 0.3773, 0.0425], ["As", 0.8965, 0.1246, 0.0408], ["As", 0.6125, 0.8937, 0.0408], ["As", 0.895, 0.6248, 0.0427], ["Al", 0.0225, 0.2653, 0.0055], ["In", 0.2355, 0.0049, 0.006], ["Al", 0.0256, 0.7357, 0.0005], ["In", 0.2353, 0.5223, 1.0], ["Al", 0.5407, 0.2503, 0.9934], ["In", 0.7439, 0.0268, 0.9964], ["Al", 0.4716, 0.7978, 0.9981], ["In", 0.7964, 0.4645, 0.0034], ["Mg", 0.6586, 0.8732, 0.8404], ["O", 0.9328, 0.1658, 0.8266], ["O", 0.4904, 0.9519, 0.5345], ["O", 0.3584, 0.9221, 0.4581], ["O", 0.5658, 0.5257, 0.8935], ["O", 0.5492, 0.5417, 0.6121], ["Mg", 0.2316, 0.787, 0.9506], ["Mg", 0.3942, 0.2754, 0.786], ["Mg", 0.9712, 0.5221, 0.8486], ["O", 0.8168, 0.9171, 0.852], ["O", 0.7325, 0.812, 0.7334], ["O", 0.7289, 0.311, 0.6521], ["O", 0.6896, 0.1236, 0.8765], ["O", 0.2575, 0.8553, 0.7353], ["O", 0.9117, 0.653, 0.8183], ["O", 0.6907, 0.2215, 0.8018], ["O", 0.992, 0.1883, 0.6428], ["O", 0.275, 0.4295, 0.9501], ["Mg", 0.625, 0.8463, 0.6853], ["Mg", 0.5042, 0.2032, 0.7192], ["O", 0.2271, 0.89, 0.5324], ["Mg", 0.3283, 0.7282, 0.7873], ["Mg", 0.4722, 0.6295, 0.4887], ["Mg", 0.1612, 0.3951, 0.7469], ["Mg", 0.646, 0.8669, 0.5243], ["O", 0.9814, 0.0572, 0.9074], ["O", 0.1609, 0.9531, 0.9508], ["Mg", 0.6832, 0.1222, 0.4841], ["O", 0.6808, 0.4764, 0.5235], ["O", 0.8162, 0.624, 0.5881], ["O", 0.1681, 0.726, 0.8034], ["O", 0.9367, 0.4071, 0.5279], ["O", 0.6507, 0.169, 0.9751], ["Mg", 0.0844, 0.2127, 0.6953], ["O", 0.4229, 0.1671, 0.8321], ["O", 0.0182, 0.1059, 0.5332], ["Mg", 0.4325, 0.424, 0.914], ["Mg", 0.2131, 0.6836, 0.5411], ["O", 0.0437, 0.2702, 0.7507], ["Mg", 0.1579, 0.886, 0.7858], ["Mg", 0.523, 0.3944, 0.5194], ["Mg", 0.2864, 0.0283, 0.5705], ["Mg", 0.7062, 0.6289, 0.4946], ["O", 0.1702, 0.3579, 0.6899], ["Mg", 0.8299, 0.513, 0.5478], ["O", 0.9532, 0.7854, 0.9608], ["O", 0.5447, 0.0766, 0.4612], ["Mg", 0.9293, 0.2419, 0.5289], ["Mg", 0.0108, 0.5796, 0.7057], ["O", 0.8079, 0.2479, 0.5691], ["Mg", 0.076, 0.1687, 0.793], ["O", 0.5104, 0.3392, 0.7522], ["Mg", 0.6805, 0.9761, 0.7474], ["Mg", 0.13, 0.4468, 0.6448], ["Mg", 0.3804, 0.8478, 0.5112], ["O", 0.2313, 0.1218, 0.6823], ["O", 0.7909, 0.9974, 0.647], ["Mg", 0.9288, 0.3869, 0.7691], ["Mg", 0.6363, 0.6608, 0.5785], ["Mg", 0.511, 0.5085, 0.7445], ["O", 0.4498, 0.6714, 0.751], ["Mg", 0.7652, 0.1847, 0.75], ["Mg", 0.3075, 0.9702, 0.9204], ["O", 0.9093, 0.523, 0.9024], ["O", 0.1419, 0.1937, 0.9855], ["O", 0.0757, 0.6202, 0.4467], ["O", 0.2782, 0.8157, 0.8968], ["O", 0.8069, 0.2328, 0.4837], ["O", 0.1508, 0.5309, 0.5258], ["Mg", 0.0675, 0.4303, 0.5624], ["O", 0.348, 0.9008, 0.8113], ["Mg", 0.461, 0.9731, 0.7745], ["O", 0.7315, 0.0214, 0.5252], ["Mg", 0.402, 0.8115, 0.8587], ["O", 0.5557, 0.7541, 0.9599], ["O", 0.378, 0.648, 0.8367], ["O", 0.3856, 0.9624, 0.6152], ["Mg", 0.754, 0.4271, 0.6952], ["O", 0.487, 0.7611, 0.6645], ["O", 0.0701, 0.2906, 0.9078], ["O", 0.2779, 0.4205, 0.6205], ["O", 0.5261, 0.8909, 0.7309], ["Mg", 0.9105, 0.7647, 0.4714], ["Mg", 0.9493, 0.0301, 0.6538], ["O", 0.3921, 0.1163, 0.7546], ["Mg", 0.913, 0.567, 0.6319], ["Mg", 0.088, 0.1611, 0.5943], ["O", 0.2257, 0.8194, 0.6545], ["Mg", 0.3111, 0.2196, 0.8703], ["O", 0.1357, 0.2844, 0.56], ["O", 0.5884, 0.2309, 0.5241], ["O", 0.0405, 0.514, 0.7559], ["Mg", 0.0363, 0.1724, 0.8689], ["O", 0.6047, 0.6111, 0.4469], ["O", 0.6157, 0.5154, 0.7932], ["Mg", 0.6873, 0.1342, 0.5663], ["Mg", 0.798, 0.2627, 0.8435], ["O", 0.5937, 0.0936, 0.61], ["Mg", 0.2587, 0.0408, 0.7299], ["Mg", 0.6152, 0.8758, 0.928], ["Mg", 0.6579, 0.364, 0.7789], ["O", 0.4741, 0.3024, 0.9517], ["O", 0.7481, 0.9588, 0.9419], ["O", 0.9071, 0.883, 0.5672], ["Mg", 0.6671, 0.2165, 0.9207], ["Mg", 0.3703, 0.7959, 0.6265], ["Mg", 0.5701, 0.388, 0.6497], ["Mg", 0.8957, 0.991, 0.5231], ["Mg", 0.1244, 0.8226, 0.6994], ["O", 0.3255, 0.3842, 0.8743], ["O", 0.0298, 0.7753, 0.8852], ["O", 0.282, 0.3999, 0.7855], ["O", 0.5994, 0.5006, 0.6934], ["Mg", 0.9322, 0.9103, 0.739], ["O", 0.3577, 0.8745, 0.9773], ["O", 0.888, 0.6383, 0.5094], ["O", 0.9191, 0.4452, 0.4458], ["Mg", 0.6931, 0.1338, 0.6578], ["O", 0.3198, 0.695, 0.4914], ["Mg", 0.1788, 0.4189, 0.901], ["Mg", 0.158, 0.1987, 0.5116], ["O", 0.0753, 0.6025, 0.6545], ["O", 0.7213, 0.5278, 0.9551], ["Mg", 0.763, 0.586, 0.8087], ["O", 0.2086, 0.3222, 0.4773], ["Mg", 0.9615, 0.6674, 0.9211], ["Mg", 0.4428, 0.1274, 0.6291], ["Mg", 0.5922, 0.6313, 0.6584], ["Mg", 0.2319, 0.9956, 0.4867], ["Mg", 0.0155, 0.9012, 0.9243], ["Mg", 0.5937, 0.6114, 0.9413], ["O", 0.1674, 0.046, 0.7751], ["O", 0.7888, 0.3482, 0.742], ["O", 0.7809, 0.3204, 0.9003], ["O", 0.5759, 0.6979, 0.5243], ["Mg", 0.0814, 0.8953, 0.5652], ["O", 0.6471, 0.1168, 0.7133], ["O", 0.3017, 0.1148, 0.5201], ["Mg", 0.2825, 0.4507, 0.5012], ["O", 0.4645, 0.2578, 0.6651], ["O", 0.7258, 0.7464, 0.655], ["Mg", 0.1727, 0.7098, 0.8614], ["Mg", 0.2915, 0.3142, 0.5764], ["Mg", 0.928, 0.3623, 0.9238], ["O", 0.8515, 0.426, 0.8213], ["Mg", 0.8734, 0.2964, 0.6207], ["Mg", 0.2267, 0.9902, 0.6465], ["Mg", 0.9324, 0.8046, 0.8394], ["Mg", 0.7335, 0.3225, 0.5243], ["O", 0.0326, 0.9603, 0.6948], ["Mg", 0.7796, 0.8629, 0.6132], ["O", 0.3031, 0.177, 0.6058], ["Mg", 0.2802, 0.4947, 0.832], ["Mg", 0.0096, 0.5196, 0.4923], ["O", 0.8579, 0.5538, 0.6857], ["Mg", 0.8225, 0.7137, 0.7], ["Mg", 0.8787, 0.0146, 0.8095], ["O", 0.9227, 0.3491, 0.9804], ["O", 0.745, 0.7905, 0.476], ["O", 0.3847, 0.4237, 0.547], ["Mg", 0.5388, 0.5973, 0.8375], ["O", 0.8344, 0.0361, 0.7559], ["O", 0.9627, 0.9225, 0.4721], ["O", 0.6077, 0.9782, 0.7998], ["O", 0.6488, 0.7187, 0.8192], ["Mg", 0.4001, 0.7903, 0.7122], ["Mg", 0.2947, 0.2781, 0.6592], ["O", 0.987, 0.7397, 0.7238], ["O", 0.1343, 0.0061, 0.6013], ["O", 0.3108, 0.6776, 0.5905], ["O", 0.5393, 0.8726, 0.8805], ["Mg", 0.8143, 0.0263, 0.8946], ["O", 0.9834, 0.4271, 0.6123], ["O", 0.6471, 0.8308, 0.5822], ["O", 0.1388, 0.5397, 0.8634], ["Mg", 0.741, 0.4778, 0.9019], ["Mg", 0.5973, 0.7559, 0.7651], ["Mg", 0.386, 0.5277, 0.5944], ["Mg", 0.5893, 0.1212, 0.831], ["Mg", 0.3004, 0.2595, 0.9606], ["Mg", 0.115, 0.124, 0.9354], ["O", 0.1794, 0.1638, 0.8413], ["Mg", 0.1633, 0.6996, 0.621], ["O", 0.1432, 0.6658, 0.977], ["O", 0.08, 0.7279, 0.5733], ["O", 0.1327, 0.0939, 0.4542], ["Mg", 0.0273, 0.6736, 0.778], ["O", 0.447, 0.4683, 0.4716], ["Mg", 0.4661, 0.1062, 0.5114], ["O", 0.2864, 0.1363, 0.9209], ["Mg", 0.922, 0.7216, 0.5591], ["Mg", 0.2916, 0.0689, 0.8125], ["O", 0.9886, 0.8868, 0.7934], ["Mg", 0.5353, 0.9475, 0.5893]]}, "structure_after_r2scan": {"lattice_angstrom": [[11.771, 0.0, 0.0], [0.0, 11.771, 0.0], [0.0, 0.0, 34.45]], "sites_fractional": [["Al", 0.0231, 0.9907, 0.4317], ["In", 0.2131, 0.2291, 0.4244], ["Al", 0.9947, 0.5226, 0.4147], ["In", 0.2374, 0.7148, 0.4354], ["Al", 0.4501, 0.9784, 0.4307], ["In", 0.8178, 0.2924, 0.4325], ["Al", 0.5157, 0.4925, 0.4254], ["In", 0.6949, 0.7406, 0.4205], ["As", 0.1077, 0.3765, 0.38], ["As", 0.3747, 0.128, 0.3859], ["As", 0.1212, 0.8568, 0.3867], ["As", 0.3836, 0.6158, 0.3863], ["As", 0.6284, 0.3542, 0.3892], ["As", 0.8966, 0.1212, 0.3892], ["As", 0.5829, 0.8835, 0.3821], ["As", 0.864, 0.6446, 0.3799], ["Al", 0.9966, 0.2453, 0.3409], ["In", 0.2463, 0.9948, 0.3431], ["Al", 0.9995, 0.7522, 0.3409], ["In", 0.2506, 0.4979, 0.3408], ["Al", 0.4997, 0.2461, 0.3435], ["In", 0.7487, 0.0022, 0.345], ["Al", 0.4901, 0.7433, 0.3408], ["In", 0.7422, 0.4925, 0.3421], ["As", 0.1142, 0.125, 0.299], ["As", 0.3858, 0.375, 0.299], ["As", 0.1142, 0.625, 0.299], ["As", 0.3858, 0.875, 0.299], ["As", 0.6142, 0.125, 0.299], ["As", 0.8858, 0.375, 0.299], ["As", 0.6142, 0.625, 0.299], ["As", 0.8858, 0.875, 0.299], ["Al", 0.0, 0.0, 0.2563], ["In", 0.25, 0.25, 0.2563], ["Al", 0.0, 0.5, 0.2563], ["In", 0.25, 0.75, 0.2563], ["Al", 0.5, 0.0, 0.2563], ["In", 0.75, 0.25, 0.2563], ["Al", 0.5, 0.5, 0.2563], ["In", 0.75, 0.75, 0.2563], ["As", 0.1142, 0.375, 0.2136], ["As", 0.3858, 0.125, 0.2136], ["As", 0.1142, 0.875, 0.2136], ["As", 0.3858, 0.625, 0.2136], ["As", 0.6142, 0.375, 0.2136], ["As", 0.8858, 0.125, 0.2136], ["As", 0.6142, 0.875, 0.2136], ["As", 0.8858, 0.625, 0.2136], ["Al", 0.0, 0.25, 0.1708], ["In", 0.25, 0.0, 0.1708], ["Al", 0.0, 0.75, 0.1708], ["In", 0.25, 0.5, 0.1708], ["Al", 0.5, 0.25, 0.1708], ["In", 0.75, 0.0, 0.1708], ["Al", 0.5, 0.75, 0.1708], ["In", 0.75, 0.5, 0.1708], ["As", 0.1142, 0.125, 0.1281], ["As", 0.3858, 0.375, 0.1281], ["As", 0.1142, 0.625, 0.1281], ["As", 0.3858, 0.875, 0.1281], ["As", 0.6142, 0.125, 0.1281], ["As", 0.8858, 0.375, 0.1281], ["As", 0.6142, 0.625, 0.1281], ["As", 0.8858, 0.875, 0.1281], ["Al", 0.9984, 0.9987, 0.0863], ["In", 0.2567, 0.2469, 0.085], ["Al", 0.9998, 0.5027, 0.0876], ["In", 0.2551, 0.7445, 0.0848], ["Al", 0.4987, 0.0042, 0.0849], ["In", 0.7536, 0.2454, 0.0849], ["Al", 0.5036, 0.5006, 0.0837], ["In", 0.7496, 0.75, 0.083], ["As", 0.123, 0.3868, 0.048], ["As", 0.3921, 0.1295, 0.0378], ["As", 0.1075, 0.868, 0.0457], ["As", 0.3938, 0.6277, 0.0373], ["As", 0.6222, 0.3756, 0.0421], ["As", 0.8951, 0.1228, 0.0413], ["As", 0.613, 0.8861, 0.0415], ["As", 0.8938, 0.6201, 0.0421], ["Al", 0.0233, 0.2578, 0.0051], ["In", 0.2382, 0.9968, 0.005], ["Al", 0.0218, 0.7299, 0.999], ["In", 0.2329, 0.5151, 0.9992], ["Al", 0.5331, 0.2469, 0.9946], ["In", 0.7376, 0.0254, 0.9988], ["Al", 0.4763, 0.7902, 0.9974], ["In", 0.7968, 0.4577, 0.0022], ["Mg", 0.6597, 0.8463, 0.8396], ["O", 0.9334, 0.1376, 0.8258], ["O", 0.488, 0.9259, 0.5325], ["O", 0.3432, 0.9002, 0.4555], ["O", 0.5645, 0.5073, 0.8936], ["O", 0.5549, 0.5171, 0.6108], ["Mg", 0.2372, 0.7744, 0.9516], ["Mg", 0.3985, 0.2474, 0.7839], ["Mg", 0.9693, 0.4976, 0.8474], ["O", 0.8186, 0.8872, 0.8517], ["O", 0.7269, 0.7807, 0.733], ["O", 0.7338, 0.2875, 0.651], ["O", 0.7006, 0.1025, 0.872], ["O", 0.2541, 0.8264, 0.7339], ["O", 0.9111, 0.6279, 0.817], ["O", 0.6926, 0.1947, 0.7988], ["O", 0.006, 0.1717, 0.6439], ["O", 0.2617, 0.4229, 0.949], ["Mg", 0.6174, 0.8153, 0.6861], ["Mg", 0.5096, 0.1732, 0.7172], ["O", 0.2195, 0.8676, 0.5323], ["Mg", 0.3281, 0.7017, 0.7875], ["Mg", 0.4747, 0.6137, 0.4891], ["Mg", 0.1642, 0.3685, 0.7468], ["Mg", 0.6516, 0.8409, 0.5228], ["O", 0.9847, 0.0352, 0.9061], ["O", 0.1634, 0.9372, 0.9501], ["Mg", 0.6732, 0.1004, 0.4874], ["O", 0.682, 0.4444, 0.5223], ["O", 0.8194, 0.595, 0.5866], ["O", 0.1676, 0.7009, 0.803], ["O", 0.9469, 0.3813, 0.527], ["O", 0.6433, 0.1655, 0.9771], ["Mg", 0.0905, 0.1879, 0.6955], ["O", 0.4246, 0.1422, 0.8313], ["O", 0.0179, 0.0856, 0.5253], ["Mg", 0.4296, 0.4104, 0.9143], ["Mg", 0.2137, 0.6627, 0.5406], ["O", 0.0472, 0.2427, 0.7505], ["Mg", 0.1593, 0.8598, 0.7842], ["Mg", 0.5199, 0.3739, 0.5137], ["Mg", 0.2833, 0.0021, 0.5688], ["Mg", 0.7126, 0.6026, 0.4927], ["O", 0.1788, 0.332, 0.6903], ["Mg", 0.8315, 0.4813, 0.5451], ["O", 0.9485, 0.7724, 0.9583], ["O", 0.5404, 0.0444, 0.4619], ["Mg", 0.9224, 0.2184, 0.5267], ["Mg", 0.0109, 0.5529, 0.7052], ["O", 0.8133, 0.2152, 0.5709], ["Mg", 0.0772, 0.1383, 0.7921], ["O", 0.5137, 0.311, 0.7495], ["Mg", 0.6821, 0.9461, 0.7466], ["Mg", 0.1378, 0.4216, 0.645], ["Mg", 0.3721, 0.8329, 0.5092], ["O", 0.2349, 0.0931, 0.6814], ["O", 0.8115, 0.9984, 0.6287], ["Mg", 0.931, 0.3582, 0.7687], ["Mg", 0.6428, 0.6348, 0.577], ["Mg", 0.5108, 0.4808, 0.7427], ["O", 0.4463, 0.6415, 0.7507], ["Mg", 0.7684, 0.1569, 0.7475], ["Mg", 0.3107, 0.9552, 0.92], ["O", 0.9077, 0.502, 0.9012], ["O", 0.1394, 0.1814, 0.985], ["O", 0.0655, 0.6182, 0.4471], ["O", 0.2805, 0.7967, 0.897], ["O", 0.7945, 0.2155, 0.4859], ["O", 0.1531, 0.5122, 0.5244], ["Mg", 0.0737, 0.4071, 0.5615], ["O", 0.3498, 0.8738, 0.8106], ["Mg", 0.4634, 0.946, 0.7745], ["O", 0.7382, 0.9952, 0.5251], ["Mg", 0.404, 0.7888, 0.8588], ["O", 0.5635, 0.7483, 0.9596], ["O", 0.3769, 0.6232, 0.8372], ["O", 0.3849, 0.9366, 0.6128], ["Mg", 0.7582, 0.4031, 0.6937], ["O", 0.4866, 0.73, 0.6641], ["O", 0.0703, 0.2694, 0.907], ["O", 0.2872, 0.395, 0.6206], ["O", 0.5212, 0.8614, 0.7308], ["Mg", 0.9244, 0.7347, 0.4684], ["Mg", 0.972, 0.0069, 0.6445], ["O", 0.3981, 0.089, 0.7534], ["Mg", 0.92, 0.5423, 0.6302], ["Mg", 0.1129, 0.1513, 0.5989], ["O", 0.2303, 0.7927, 0.6531], ["Mg", 0.3124, 0.1989, 0.8693], ["O", 0.1459, 0.2638, 0.5598], ["O", 0.5678, 0.2131, 0.5186], ["O", 0.0417, 0.4858, 0.7552], ["Mg", 0.0374, 0.1512, 0.8679], ["O", 0.6048, 0.5985, 0.4454], ["O", 0.6159, 0.4888, 0.7917], ["Mg", 0.7447, 0.0632, 0.5787], ["Mg", 0.7963, 0.235, 0.8424], ["O", 0.5978, 0.0648, 0.609], ["Mg", 0.2654, 0.012, 0.7289], ["Mg", 0.6152, 0.8744, 0.9278], ["Mg", 0.6607, 0.338, 0.7763], ["O", 0.455, 0.3005, 0.9566], ["O", 0.7347, 0.9817, 0.9403], ["O", 0.909, 0.8558, 0.5623], ["Mg", 0.6907, 0.1693, 0.9225], ["Mg", 0.3747, 0.7699, 0.625], ["Mg", 0.5741, 0.3628, 0.6486], ["Mg", 0.9023, 0.9636, 0.5171], ["Mg", 0.1236, 0.7922, 0.6968], ["O", 0.3246, 0.3628, 0.8749], ["O", 0.0326, 0.751, 0.884], ["O", 0.2862, 0.3721, 0.7851], ["O", 0.6032, 0.476, 0.6925], ["Mg", 0.9394, 0.8873, 0.7372], ["O", 0.3637, 0.8682, 0.9762], ["O", 0.8893, 0.6104, 0.5082], ["O", 0.9177, 0.433, 0.4449], ["Mg", 0.6969, 0.1139, 0.6553], ["O", 0.3215, 0.6793, 0.491], ["Mg", 0.1755, 0.4003, 0.8998], ["Mg", 0.1563, 0.1825, 0.5108], ["O", 0.0828, 0.5775, 0.6554], ["O", 0.7249, 0.5224, 0.9536], ["Mg", 0.7626, 0.5602, 0.8078], ["O", 0.2084, 0.3053, 0.4766], ["Mg", 0.9559, 0.6484, 0.92], ["Mg", 0.4463, 0.1015, 0.6265], ["Mg", 0.5966, 0.6051, 0.6569], ["Mg", 0.2137, 0.9752, 0.4861], ["Mg", 0.0249, 0.8801, 0.9216], ["Mg", 0.5969, 0.605, 0.9388], ["O", 0.1726, 0.02, 0.7737], ["O", 0.7931, 0.3215, 0.74], ["O", 0.7835, 0.2944, 0.902], ["O", 0.5867, 0.6718, 0.5235], ["Mg", 0.0782, 0.8688, 0.5667], ["O", 0.6527, 0.0844, 0.71], ["O", 0.2949, 0.088, 0.5187], ["Mg", 0.2834, 0.4337, 0.4999], ["O", 0.4705, 0.2294, 0.6632], ["O", 0.73, 0.7325, 0.6545], ["Mg", 0.1751, 0.6845, 0.8608], ["Mg", 0.3014, 0.2926, 0.5753], ["Mg", 0.9298, 0.3438, 0.9232], ["O", 0.8521, 0.3986, 0.8204], ["Mg", 0.8827, 0.272, 0.6209], ["Mg", 0.2296, 0.9616, 0.6456], ["Mg", 0.9369, 0.7788, 0.8377], ["Mg", 0.7121, 0.2823, 0.5322], ["O", 0.0275, 0.9267, 0.6896], ["Mg", 0.7852, 0.8368, 0.6114], ["O", 0.3012, 0.1512, 0.6047], ["Mg", 0.2804, 0.4686, 0.8311], ["Mg", 0.0122, 0.4964, 0.4916], ["O", 0.8594, 0.5315, 0.6835], ["Mg", 0.8244, 0.69, 0.6995], ["Mg", 0.8772, 0.9875, 0.808], ["O", 0.9243, 0.3422, 0.98], ["O", 0.7559, 0.7674, 0.4755], ["O", 0.3871, 0.406, 0.545], ["Mg", 0.5376, 0.5702, 0.8366], ["O", 0.8356, 0.0076, 0.7542], ["O", 0.9721, 0.8978, 0.4675], ["O", 0.6108, 0.9517, 0.7991], ["O", 0.6463, 0.6918, 0.8191], ["Mg", 0.3959, 0.7593, 0.7115], ["Mg", 0.3016, 0.2539, 0.6594], ["O", 0.9871, 0.7126, 0.7238], ["O", 0.1227, 0.9855, 0.6031], ["O", 0.3147, 0.6529, 0.5891], ["O", 0.5419, 0.8533, 0.8802], ["Mg", 0.823, 0.0035, 0.8911], ["O", 0.9923, 0.4029, 0.612], ["O", 0.6509, 0.8084, 0.5811], ["O", 0.1367, 0.5149, 0.8609], ["Mg", 0.7377, 0.4516, 0.9029], ["Mg", 0.5939, 0.7252, 0.7647], ["Mg", 0.3921, 0.5045, 0.5933], ["Mg", 0.592, 0.0967, 0.8289], ["Mg", 0.2908, 0.2521, 0.9598], ["Mg", 0.1155, 0.1067, 0.935], ["O", 0.1807, 0.1368, 0.8411], ["Mg", 0.1691, 0.671, 0.6204], ["O", 0.1419, 0.6599, 0.9777], ["O", 0.0803, 0.7015, 0.5745], ["O", 0.1317, 0.079, 0.4499], ["Mg", 0.0293, 0.6449, 0.7771], ["O", 0.4435, 0.4569, 0.4689], ["Mg", 0.4596, 0.0841, 0.511], ["O", 0.2879, 0.1214, 0.9213], ["Mg", 0.9241, 0.6929, 0.5569], ["Mg", 0.2934, 0.0429, 0.8123], ["O", 0.9911, 0.8652, 0.7924], ["Mg", 0.5363, 0.9241, 0.5863]]}, "definitions": "The barrier for holes is the channel's valence edge less the insulator's, and that for electrons is the insulator's conduction edge less the channel's. By our own rule, the glass's valence edge passes over one filled level for every 20 anions, which in oxides usually puts it 0.2 to 0.7 eV under the highest, and with nitrogen can put it further. Its conduction edge passes over up to as many empty levels that are spread over fewer than ten atoms.", "run_times": ["r²SCAN and HSE06 on the channel's crystal in our DFT code (8 atoms): 322 s on 16 vCPUs (Intel Xeon).", "melt, quench and vibrations of the glass with PET-MAD, 6 runs (132 atoms): 2,167 to 2,276 s each on 4 vCPUs (AMD EPYC).", "r²SCAN relaxation of the glass in our DFT code, 6 runs (132 atoms): 111 to 925 s each on 16 vCPUs (AMD EPYC, Intel Xeon).", "levels of the glass in our DFT code, once with HSE06 and twice with dielectric-dependent PBE0, 6 runs (132 atoms): 323 to 548 s each on 16 vCPUs (AMD EPYC).", "melt and quench of the insulator on the channel with PET-MAD, 10 runs (282 atoms): 915 to 1,533 s each on 16 vCPUs (AMD EPYC, Intel Xeon).", "r²SCAN relaxation of the stack in our DFT code, 10 runs (282 atoms): 214 to 809 s each on 16 vCPUs (AMD EPYC, Intel Xeon)."]}